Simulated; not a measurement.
{"formula": "Ag2Cr3NbS8", "space_group": "P2/m", "property": "band gap", "method": {"name": "HSE06, without phonons or spin–orbit coupling", "program": "dft", "known_error": "In our tests on 44 magnetic insulators of 3d metals, HSE06 missed the measured gap, mostly an edge of absorption, by 0.7 eV on average, and was usually too wide."}, "notes": ["Whether the gap is direct is judged in the zone of the magnetic cell, which is twice as large as the crystal's primitive cell and folds its bands.", "HSE06 can open a false gap in a magnetic chalcogenide, pnictide or intermetallic compound of V, Cr, Fe, Co or Ni that is really a metal, or make a real gap far too wide: in one of our tests three times the measured one.", "The remaining notes are on the crystal's structure and ground state.", "r²SCAN can choose the wrong magnetic order, or give one to a crystal that really has none."], "caution": "The crystal's structure or ground state is in some doubt; see the notes after the results.", "structure": {"cell": {"a": 6.003, "b": 6.951, "c": 6.559, "beta": 96.86}, "sites": [["Ag", "1a", 0, 0, 0], ["Ag", "1b", 0, 0.5, 0], ["Cr", "1c", 0, 0, 0.5], ["Cr", "2l", 0.5, 0.2507, 0.5], ["Nb", "1f", 0, 0.5, 0.5], ["S", "2m", 0.3091, 0, 0.3019], ["S", "2n", 0.3152, 0.5, 0.2878], ["S", "4o", 0.1974, 0.2456, 0.7144]], "relaxed_in": "r²SCAN", "starting_structure": "a calculated one from the Materials Project"}, "values": {"band_gap_eV": 0.86, "gap_type": "direct", "least_direct_gap_eV": 0.86}, "ground_state": {"method": "r²SCAN", "program": "dft", "energy_above_hull_meV_per_atom": 38, "band_gap_eV": 0.46, "magnetic_order": "antiferromagnetic"}, "notes_on_the_results": {"notes": ["The remaining notes are on the crystal's structure and ground state.", "Another structure of this formula, one from the Materials Project in space group C2, lies 27 meV per atom below the crystal."]}, "run_times": {"this_property": ["HSE06 single point with band energies (28 atoms, 16 k-points, bands at 2 k-points, spin-polarised): 2.1 min on 32 vCPUs (Intel Xeon).", "PBEsol+U single point (28 atoms, 9 k-points, spin-polarised): 35 s on 4 vCPUs (Intel Xeon).", "HSE06 single point (28 atoms, 16 k-points, spin-polarised): 57 s on 32 vCPUs (AMD EPYC).", "Together these used 1.7 vCPU-hours."]}}